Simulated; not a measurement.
{"formula": "Na6CaCl8", "space_group": "Fm-3m", "property": "relaxed structure and formation energy", "method": {"name": "r²SCAN", "program": "dft", "known_error": "On oxides and halides in our tests, it missed measured formation enthalpies by 0.07 eV per atom and volumes by 1% on average. Its competing phases and elements may have used any of our builds. Put on one zero, their energies agreed within 0.13 meV per atom in nine of ten, but about one magnetic run in fifty ended in another state."}, "notes": ["A learned potential took the relaxation's first steps, and DFT finished it. No distortion of lower symmetry was looked for, except any that an order of spins or orbitals brings, so the crystal may be unstable against one.", "The hull is built from a list of measured and predicted phases of these elements, in the same method. Most of those were relaxed by a learned potential and then loosely by DFT, which in a few left the potential's cell as it was.", "A label such as Cl1 counts that element's sites, in the structure's order.", "The formation energy is relative to bcc Na, fcc Ca and Cl₂ molecules.", "Our list of phases has no other structure of this formula, so none was compared.", "The gap of a halide in r²SCAN is typically 25 to 35% too narrow, by our tests."], "structure": {"cell": {"a": 11.278}, "sites": [["Na", "24d", 0, 0.25, 0.25], ["Ca", "4a", 0, 0, 0], ["Cl", "8c", 0.25, 0.25, 0.25], ["Cl", "24e", 0.2408, 0, 0]], "relaxed_in": "r²SCAN", "before_relaxation": {"source": "a calculated one from the Alexandria database", "space_group": "Fm-3m", "cell": {"a": 11.442}, "sites": [["Na", "24d", 0, 0.25, 0.25], ["Ca", "4a", 0, 0, 0], ["Cl", "8c", 0.25, 0.25, 0.25], ["Cl", "24e", 0.2389, 0, 0]]}}, "values": {"formation_energy_eV_per_atom": -2.222, "energy_above_hull_meV_per_atom": 5, "cohesive_energy_eV_per_atom": 3.48, "band_gap_eV": 6.08, "gap_is_direct": true, "least_direct_gap_eV": 6.08, "density_g_per_cm3": 2.14, "volume_Å3_per_atom": 23.91, "magnetic_order": "none", "dimensions_of_bonding": 3, "is_polar": false, "nearest_neighbours_Å": {"Ca–Cl": 2.72, "Na–Cl": 2.82}, "neighbours": {"Na": "6 Cl at 2.82 Å [NaCl₆ octahedron, angles 86 to 94°]", "Ca": "6 Cl at 2.72 Å [CaCl₆ octahedron]", "Cl1": "6 Na at 2.82 Å", "Cl2": "1 Ca at 2.72 Å and 4 Na at 2.82 Å"}, "shortest_distances_of_other_pairs_Å": {"Na–Na": 3.99, "Na–Ca": 3.99}, "lowest_mixture_of_other_formulas": [{"formula": "NaCl", "space_group": "Fm-3m", "share_of_atoms": 0.8, "formation_energy_eV_per_atom": -2.098, "structure_is_from": "the Materials Project"}, {"formula": "CaCl2", "space_group": "Pbcn", "share_of_atoms": 0.2, "formation_energy_eV_per_atom": -2.74, "structure_is_from": "the Materials Project"}], "energy_above_that_mixture_meV_per_atom": 5}, "notes_on_the_results": {"notes": ["Through its 6 Cl, Na shares edges with 8 Na and 2 Ca, and corners with 6 Na (Na–Cl–Na 176 to 180°). Through its 6 Cl, Ca shares edges with 12 Na.", "The relaxed crystal is itself among the listed phases, one from Alexandria.", "No moments survive from a start with parallel spins.", "The band gap is direct, at Γ."]}, "run_times": {"relaxation_and_ground_state": ["The learned potential PET-MAD, first guess at the structure, which DFT may not use (15 atoms): 11 s on 4 vCPUs (Intel Xeon).", "r²SCAN single point, 2 runs (15 atoms): 7 s (5×5×5 k-mesh) and 9 s (3×3×3 k-mesh, spin-polarised) on 4 vCPUs (Intel Xeon).", "r²SCAN relaxation (15 atoms, 3×3×3 k-mesh, 4 steps): 7 s on 4 vCPUs (Intel Xeon).", "r²SCAN single point with band energies, 2 runs (15 atoms, 3×3×3 k-mesh): 5 s (bands at 2 k-points) and 9 s (bands at 20 k-points) on 4 vCPUs (Intel Xeon).", "Together these used 3.2 vCPU-minutes."]}}